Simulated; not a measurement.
{"formula": "SrPb2MnBr8", "space_group": "P2/m", "property": "Bader charges", "method": {"name": "r²SCAN+U+rVV10 (U = 1.7 eV on Mn), with Bader's analysis of the density", "program": "our DFT code", "known_error": "In our tests on over 100 crystals, our DFT code's and VASP's mean charges of an element differed by 0.01 e in the median, and by about 0.3 e at most, in perchlorates, where our DFT code's match a calculation with all the electrons."}, "notes": ["Sites are numbered by element in the order of the structure's list, and are given only where an element's atoms differ by 0.05 e or more.", "A Bader charge is not an oxidation state: in a salt it's usually smaller, and in an alloy it also counts how the atoms share the space.", "Our own script averages the atoms' charges, and gives any maximum of the density on a bond between two like atoms of a non-metal or metalloid to those atoms.", "The values leave out spin–orbit coupling.", "The remaining notes are on the crystal's structure and ground state.", "In our tests on five chlorides and bromides, the gap in r²SCAN with a U was up to 1.5 eV too narrow.", "With spin–orbit coupling a gap in r²SCAN+U+rVV10 is usually too narrow, so it needn't be nearer the real one than the gap without.", "r²SCAN+U+rVV10 can choose the wrong magnetic order, or give one to a crystal that really has none."], "values": {"mean_charges_e": {"Sr": 1.6, "Pb": 1.22, "Mn": 1.38, "Br": -0.68}, "charges_of_unlike_sites_e": {"Br1": -0.67, "Br2": -0.63, "Br3": -0.7}, "mean_basin_volumes_Å3": {"Sr": 19.8, "Pb": 25.2, "Mn": 12.5, "Br": 39.6}}, "structure": {"cell": {"a": 6.622, "b": 8.728, "c": 6.983, "beta": 90.39}, "sites": [["Sr", "1a", 0, 0, 0], ["Pb", "2l", 0.5, 0.2636, 0.5], ["Mn", "1b", 0, 0.5, 0], ["Br", "2m", 0.2504, 0, 0.6419], ["Br", "2n", 0.2228, 0.5, 0.6731], ["Br", "4o", 0.2397, 0.2761, 0.1417]], "relaxed_in": "r²SCAN+U+rVV10 (U = 1.7 eV on Mn)", "starting_structure": "a calculated one from the Alexandria database"}, "ground_state": {"method": "r²SCAN+U+rVV10", "program": "our DFT code", "energy_above_hull_meV_per_atom": 59, "magnetic_order": "antiferromagnetic"}, "run_times": {"this_property": ["Our DFT code, r²SCAN+U+rVV10 single point with Bader charges (24 atoms, 54 k-points, spin-polarised): 67 s on 16 vCPUs (Intel Xeon)."]}}